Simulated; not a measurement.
{"series": "ZrSe₂ on one layer, antiparallel, on a common lattice", "what_changes": "the lower layer", "about": "These values are gathered from the members' own records, and the series may have further members that aren't given here. A pair of members is compared in the methods that have both. The methods disagree on it if two put it in opposite orders, each by more than any stated margin, and it's otherwise too close to tell if one is within that margin. Signs are counted likewise. A percentage is null where the mean size is within the margin. Agreement between methods doesn't show that they're right.", "quantities": [{"quantity": "the size of the change in the potential's step between the two hollow stackings, in mV", "methods_and_checks": ["Plane-wave PAW DFT in VASP, for free-standing layers with static nuclei, each in its method's own structure. Any values in HSE06 or the RPA are instead single points on the r²SCAN+rVV10 structures. Each layer's type of structure is assumed, and it may never have been made in that form. r²SCAN+rVV10's steps are 10% off measured ones in bilayers and 20% in thicker stacks, for BN and dichalcogenides. It puts MoS₂'s above those of WS₂, MoSe₂ and WSe₂, where the one study of all four puts it lowest. Barriers, binding energies and gaps weren't checked against measurements, and the one wall's width that was is 51% too large. "], "members": [{"member": "GaSe", "r²SCAN+rVV10": 50.6, "LDA": 77.3, "HSE06-D3(BJ)": 39.3}, {"member": "ZrSe₂", "note": "In LDA a gap is under 0.15 eV, or closed. So small a gap is rough, since the k-mesh and the smearing can move it by a few hundredths of an eV or more. Its own record lists a doubt.", "r²SCAN+rVV10": 128.4, "LDA": 241.9, "HSE06-D3(BJ)": 110.8}], "agreement": {"margin": 1.0, "all methods": {"on_each_member's_sign": {"agree": 2, "disagree": 0}, "on_each_pair's_order": {"agree": 1, "disagree": 0}}, "LDA against r²SCAN+rVV10": {"on_each_member's_sign": {"agree": 2, "disagree": 0}, "on_each_pair's_order": {"agree": 1, "disagree": 0}, "mean_difference": 70.1, "mean_absolute_difference_as_percent_of_the_mean_size": 78.3, "mean_absolute_difference_in_changes_between_members_as_percent_of_their_mean_size": 111.6}, "HSE06-D3(BJ) against r²SCAN+rVV10": {"on_each_member's_sign": {"agree": 2, "disagree": 0}, "on_each_pair's_order": {"agree": 1, "disagree": 0}, "mean_difference": -14.5, "mean_absolute_difference_as_percent_of_the_mean_size": 16.1, "mean_absolute_difference_in_changes_between_members_as_percent_of_their_mean_size": 8.1}}}, {"quantity": "the barrier to sliding out of the lower hollow, in meV per cell"}, {"quantity": "the binding energy, in meV/Å²"}, {"quantity": "the spacing in the lower hollow, in Å", "methods_and_checks": ["Plane-wave PAW DFT in VASP, for free-standing layers with static nuclei, each in its method's own structure. Any values in HSE06 or the RPA are instead single points on the r²SCAN+rVV10 structures. Each layer's type of structure is assumed, and it may never have been made in that form. r²SCAN+rVV10's steps are 10% off measured ones in bilayers and 20% in thicker stacks, for BN and dichalcogenides. It puts MoS₂'s above those of WS₂, MoSe₂ and WSe₂, where the one study of all four puts it lowest. Barriers, binding energies and gaps weren't checked against measurements, and the one wall's width that was is 51% too large. "], "members": [{"member": "GaSe", "r²SCAN+rVV10": 3.146, "LDA": 2.878}, {"member": "ZrSe₂", "note": "In LDA a gap is under 0.15 eV, or closed. So small a gap is rough, since the k-mesh and the smearing can move it by a few hundredths of an eV or more. Its own record lists a doubt.", "r²SCAN+rVV10": 3.164, "LDA": 2.926}], "agreement": {"margin": 0.005, "all methods": {"on_each_member's_sign": {"agree": 2, "disagree": 0}, "on_each_pair's_order": {"agree": 1, "disagree": 0}}, "LDA against r²SCAN+rVV10": {"on_each_member's_sign": {"agree": 2, "disagree": 0}, "on_each_pair's_order": {"agree": 1, "disagree": 0}, "mean_difference": -0.253, "mean_absolute_difference_as_percent_of_the_mean_size": 8.0, "mean_absolute_difference_in_changes_between_members_as_percent_of_their_mean_size": 166.7}}}, {"quantity": "the gap in the hollow that is lower in r²SCAN+rVV10, in eV", "methods_and_checks": ["Plane-wave PAW DFT in VASP, for free-standing layers with static nuclei, each in its method's own structure. Any values in HSE06 or the RPA are instead single points on the r²SCAN+rVV10 structures. Each layer's type of structure is assumed, and it may never have been made in that form. r²SCAN+rVV10's steps are 10% off measured ones in bilayers and 20% in thicker stacks, for BN and dichalcogenides. It puts MoS₂'s above those of WS₂, MoSe₂ and WSe₂, where the one study of all four puts it lowest. Barriers, binding energies and gaps weren't checked against measurements, and the one wall's width that was is 51% too large. "], "members": [{"member": "GaSe", "r²SCAN+rVV10": 0.742, "LDA": 0.231, "HSE06": 1.106}, {"member": "ZrSe₂", "note": "In LDA a gap is under 0.15 eV, or closed. So small a gap is rough, since the k-mesh and the smearing can move it by a few hundredths of an eV or more. Its own record lists a doubt.", "r²SCAN+rVV10": 0.763, "LDA": 0.125, "HSE06": 1.126}]}]}